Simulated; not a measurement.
{"formula": "Ac2Pa2O7", "space_group": "Fd-3m", "property": "orbital make-up of the electronic states", "method": {"name": "r²SCAN, with Löwdin's projections of the states", "program": "our DFT code", "known_error": "In our tests on 61 crystals, our DFT code and VASP agreed within 0.05 eV on a centre and 1 point on a share nine times in ten, but another choice of orbitals often changes a share by 10 to 60% of itself, and typically moves a centre by 0.1 eV, or by 0.3 for an early metal's d and 0.7 for a metal's p."}, "notes": ["Our DFT code projects the states on free atoms' orbitals, made orthogonal by Löwdin's method, and our own script averages over energy, so counts and shares are approximate.", "A shell's centre is the mean energy of the middle 80% of its filled states, over all its element's atoms, and its marks are the means around their 10% and 90% points. Its count includes its share of the bonds, so a formally empty shell has one too.", "What a shell has below the lowest energy that is counted, as in the 2s bands of N, O and F, is left out, so its count can be short.", "Energies are from the valence-band top, and states are counted down to −12 eV. A shell may have gaps between its marks, so its centre is a mean and needn't be a level. Weight in a distant band can pull a mark far out, and the centre too.", "In reality the 5f states of Pa are much changed by spin–orbit coupling and by correlation, which are left out, so their figures are only a rough guide.", "The shares of the highest filled and the lowest empty state are means over any states that are degenerate with them. Those within 0.3 eV can differ, since a flatter band nearby can outweigh that state.", "The rest of the states lies in shells that aren't named, such as most elements' outer s, or in no orbital, as between the atoms. Most metals' empty p shells aren't projected on, so their neighbours' counts and shares take in part of that weight.", "The d shells of Ac and Pa are wide enough to take in part of the neighbours' states, so their weight in the filled states can be too high.", "The f shell of Ac is empty in the free atom, so its count is mixed in from other states, and its weight in the filled states depends much on the projection.", "The remaining notes are on the crystal's structure and ground state.", "Few compounds of Pa have been made, so a missing competing phase is likelier than usual.", "The ground state's two gaps alone don't show whether spin–orbit coupling has inverted the bands.", "Where empty 5f levels set the gap, that in r²SCAN can be far narrower than a hybrid functional's, and we haven't tested it against measurement.", "With spin–orbit coupling a gap in r²SCAN is usually too narrow, unless the bands are inverted, so it needn't be nearer the real one than the gap without."], "values": {"filled_shells": {"Ac 6d": {"electrons_per_atom": 1.0, "centre_eV": -5.76, "lower_mark_eV": -6.9, "upper_mark_eV": -4.6}, "Ac 5f": {"electrons_per_atom": 0.4, "centre_eV": -4.98, "lower_mark_eV": -6.4, "upper_mark_eV": -4.0}, "Pa 6d": {"electrons_per_atom": 1.6, "centre_eV": -5.74, "lower_mark_eV": -7.1, "upper_mark_eV": -0.8}, "Pa 5f": {"electrons_per_atom": 1.6, "centre_eV": -3.4, "lower_mark_eV": -6.0, "upper_mark_eV": -0.2}, "O 2p": {"electrons_per_atom": 4.6, "centre_eV": -5.44, "lower_mark_eV": -6.8, "upper_mark_eV": -4.3}}, "shares_within_0.3_eV_of_the_valence_band_top_percent": {"Pa 5f": 64, "Pa 6d": 22, "O 2p": 5, "Ac 6d": 1, "Ac 5f": 1, "the rest": 7}, "shares_within_0.3_eV_of_the_conduction_band_bottom_percent": {"Pa 5f": 89, "Pa 6d": 3, "O 2p": 3, "Ac 6d": 2, "Ac 5f": 1, "the rest": 2}, "shares_of_the_highest_filled_state_percent": {"Pa 5f": 94, "O 2p": 1, "the rest": 4}, "shares_of_the_lowest_empty_state_percent": {"Pa 5f": 97, "Ac 6d": 2}}, "structure": {"origin_choice": 2, "cell": {"a": 11.33}, "sites": [["Ac", "16c", 0, 0, 0], ["Pa", "16d", 0.5, 0.5, 0.5], ["O", "8a", 0.125, 0.125, 0.125], ["O", "48f", 0.4054, 0.125, 0.125]], "relaxed_in": "r²SCAN", "starting_structure": "a calculated one from the Alexandria database"}, "ground_state": {"method": "r²SCAN", "program": "our DFT code", "energy_above_hull_meV_per_atom": 0, "magnetic_order": "none"}, "run_times": {"this_property": ["Our DFT code, r²SCAN single point with density of states (22 atoms, 5×5×5 k-mesh, 9×9×9 k-mesh for the density of states): 27 s on 16 vCPUs (AMD EPYC)."]}}